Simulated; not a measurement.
{"formula": "KAgBiCl5", "space_group": "C2/c", "property": "refractive index and optical absorption", "method": {"name": "r²SCAN+rVV10 by independent particles, moved to HSE06's gap, without excitons, local fields, phonons or spin–orbit coupling", "program": "dft", "known_error": "In our tests on 54 crystals with direct gaps over 1.2 eV, it missed the refractive index measured below the gap by 3% on average, while Abbe numbers were about a quarter too high, and absorption near the edge was often only half the measured."}, "notes": ["If p, d or f levels of Bi form a band edge, spin–orbit coupling mixes them, which can brighten a weak or forbidden transition, though not one that parity forbids, and can shrink the spread between polarisations.", "The onsets share the error of HSE06's gap. In our tests on 56 compounds of Tl, Pb or Bi, HSE06 without spin–orbit coupling missed the measured gap by 0.5 eV on average, and was usually too wide.", "Coordinates of k are in the reciprocal axes of the conventional cell.", "The remaining notes are on the crystal's structure and ground state.", "r²SCAN+rVV10 puts Cu's and Ag's filled d levels too high, so such a compound's gap is typically 1 to 2 eV too narrow, and can close.", "With spin–orbit coupling a gap in r²SCAN+rVV10 is usually too narrow, so it needn't be nearer the real one than the gap without."], "caution": "Some of these results are doubtful; see the notes after them.", "values": {"refractive_index_at_long_wavelengths": 1.91, "electronic_permittivity": 3.64, "refractive_index_at_589_nm": 1.97, "refractive_index_at_589_nm_by_polarisation": {"at 16° from c": 1.94, "at 34° from a": 1.98, "along b": 1.99}, "birefringence_at_long_wavelengths": 0.045, "birefringence_at_589_nm": 0.053, "abbe_number": 19, "onset_of_direct_absorption_at_1_per_μm_eV": 4.02, "onset_above_band_gap_eV": 0.13, "onset_of_direct_absorption_at_10_per_μm_eV": 4.37, "direct_absorption_at_589_nm_per_μm": 0, "efficiency_of_an_ideal_solar_cell_0.5_μm_thick_by_direct_absorption_percent": 0.0}, "structure": {"cell": {"a": 8.41, "b": 12.193, "c": 9.644, "beta": 107.45}, "sites": [["K", "4e", 0, 0.3692, 0.25], ["Ag", "4e", 0, 0.6707, 0.25], ["Bi", "4a", 0, 0, 0], ["Cl", "4e", 0, 0.1047, 0.25], ["Cl", "8f", 0.1339, 0.1916, 0.6177], ["Cl", "8f", 0.1817, 0.4341, 0.9706]], "relaxed_in": "r²SCAN+rVV10", "starting_structure": "a calculated one from the Alexandria database"}, "ground_state": {"method": "r²SCAN+rVV10", "program": "dft", "energy_above_hull_meV_per_atom": 54, "magnetic_order": "none"}, "notes_on_the_results": {"notes": ["Every transition is moved up by 0.75 eV, which makes the least direct gap 3.92 eV, as in HSE06. The band gap in HSE06 is 3.89 eV, and without phonons nothing is absorbed between the two.", "The transition across r²SCAN+rVV10's least direct gap, at a point near k = (0.55, 0, −0.02), is weak: its Kane energy 2|p|²/m is 0.08 eV, as a mean over polarisations. The first transition at that point whose mean Kane energy is 1 eV or more lies 0.87 eV higher.", "Some polarisation reaches 1 per μm at 3.96 eV, and at 4.28 eV all of them do, a spread of 0.32 eV. The first polarisation lies along b and the last at 39° from a, 90° apart.", "Up to 11 eV, the mean ε₂, smoothed by 0.1 eV, has peaks of 4.2 at 4.8 eV and 4.2 at 6.3 eV.", "Spin–orbit coupling, which is left out, narrows the least direct gap by 0.93 eV, and may move the onsets by as much. A solar cell's efficiency could be far from this one."]}, "run_times": {"this_property": ["HSE06 single point with band energies (16 atoms, 12 k-points, bands at 7 k-points): 37 s on 16 vCPUs (Intel Xeon).", "r²SCAN+rVV10 single point with independent-particle optics (16 atoms, 45 k-points, 161 bands, k·p interpolation between the k-points): 2.5 min on 4 vCPUs (Intel Xeon).", "r²SCAN+rVV10 single point with independent-particle optics (16 atoms, 45 k-points, 1 k-point for the optics, 35 empty bands): 28 s on 16 vCPUs (Intel Xeon).", "Together these used 27 vCPU-minutes."]}}